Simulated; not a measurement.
{"formula": "GdAuSn", "space_group": "P6_3mc", "property": "surface energy and work function", "of": {"face": "(1 0 -1 0)", "termination": "AuSn, with 2 Gd at 1.36 Å beneath it as cut"}, "method": {"name": "r²SCAN on a slab", "program": "dft", "known_error": "In our r²SCAN tests on four faces of Fe and Ni, work functions were 0.25 to 1.0 eV too low, and Fe's mean surface energy matched measurement; other magnets' are untested."}, "notes": ["The slab was started in the crystal's magnetic order, and no other was tried at the face.", "The surface stress is rough: in our test on one face of a metal, it went from 0.8 to 1.9 N/m with the mesh and the thickness.", "The moments are sizes, for each element's outermost atoms, however deep those lie. Each is within a sphere whose radius is about 0.4 of its atom's shortest bond, so a change in that bond at the face changes the value by that alone.", "The slab is bare and stoichiometric. A learned potential (PET-OMat, with Tb for Gd) chose its cut and starting positions, from which r²SCAN relaxed it. A reconstruction may have been missed, and no other thickness was tried.", "The values leave out spin–orbit coupling.", "The remaining notes are on the crystal's structure and ground state.", "A real form can lie above another if it is made at high pressure or temperature. DFT can also misrank two forms, as r²SCAN puts rutile above anatase, and hcp Co above bcc.", "r²SCAN can choose the wrong magnetic order in a metal."], "caution": "The crystal's structure or ground state is in some doubt; see the notes after the results.", "structure": {"cell": {"a": 4.7, "c": 7.505}, "sites": [["Gd", "2a", 0, 0, 0], ["Au", "2b", "1/3", "2/3", 0.1755], ["Sn", "2b", "1/3", "2/3", 0.7754]], "relaxed_in": "r²SCAN", "starting_structure": "a calculated one from the Materials Project", "slab": {"atoms": 24, "thickness_A": 16.3, "surface_cell": {"a": 4.7, "b": 7.51, "gamma": 90.0}}}, "values": {"surface_energy_J_per_m2": 1.33, "work_function_eV": 4.68, "tensile_surface_stress_averaged_over_directions_N_per_m": 1.3, "outer_atoms_move_out_from_slab_middle_A": {"Au": -0.21, "Sn": 0.12}, "moment_within_spheres_of_topmost_atoms_μB": {"Gd": 7.16}, "their_moment_within_spheres_in_the_crystal_μB": {"Gd": 7.11}}, "ground_state": {"method": "r²SCAN", "program": "dft", "energy_above_hull_meV_per_atom": 33, "magnetic_order": "antiferromagnetic"}, "notes_on_the_results": {"notes": ["The cut breaks 11.4 Au–Sn (2.81 Å), 11.4 Gd–Au (3.02 to 3.65 Å) and 11.4 Gd–Sn (3.19 to 3.42 Å) bonds per nm², for the two new faces together.", "Another cut of this face gives 1.35 J/m².", "The remaining notes are on the crystal's structure and ground state.", "The crystal lies 33 meV per atom above another structure of this formula, one from the Materials Project in space group F-43m.", "A non-collinear magnetic order, of which none was calculated, is likely to be lower."]}, "run_times": {"this_property": ["The learned potential PET-OMat, first guess at the structure, which DFT may not use (12 atoms): 9 s on 4 vCPUs (Intel Xeon).", "The learned potential PET-OMat, screening and relaxations of candidate slabs, 3 runs (at most 96 atoms): from 42 s (1 face) to 2.7 min (12 faces) on 16 vCPUs (Intel Xeon), summing to 4.2 min.", "r²SCAN relaxation in a fixed cell, 6 runs (spin-polarised, cell with vacuum): from 2.4 min (24 atoms, 40 k-points, 6 steps) to 9.6 min (48 atoms, 16 k-points, 6 steps) on 16 vCPUs (Intel Xeon), summing to 31 min.", "r²SCAN single point, 10 runs (spin-polarised): from 60 s (12 atoms, 756 k-points) to 8.2 min (48 atoms, 30 k-points, cell with vacuum) on 16 vCPUs, summing to 31 min.", "Together these used 18 vCPU-hours.", "These runs were for 6 cuts of its faces together."]}}